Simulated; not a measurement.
{"series": "dissociative adsorption, as the crystal changes (reaction: SiHCl₃(g) → SiHCl₂* + Cl*; face: (001)-2×1; cover of the other sites: none; site: whichever two nearby dimer atoms give the lowest path; strain: strained by −3.0% in its plane)", "what_changes": "the crystal", "about": "These values are gathered from the members' own records, and the series may have further members that aren't given here. A pair of members is compared in the methods that have both. The methods disagree on it if two put it in opposite orders, each by more than any stated margin, and it's otherwise too close to tell if one is within that margin. Signs are counted likewise. A percentage is null where the mean size is within the margin. Agreement between methods doesn't show that they're right.", "quantities": [{"quantity": "the barrier from the lowest earlier minimum on the surface to the saddle, in eV", "methods_and_checks": ["Plane-wave PAW DFT on slabs in the DFT code, with no zero-point terms. A learned potential proposed the structures, r²SCAN+rVV10 converged them, and any other method is a single point on those. This sort of step missed our check against measurements. Against 3 measured activation energies of hydrides' and HCl's sticking on Si(001) and Ge(001), with zero-point terms added and the lowest of our mechanisms for each, r²SCAN+rVV10 was off by 0.33 eV on average (98% of their mean size), and too low in each. On the same structures the error was 0.26 eV (77%) in HSE06-D3(BJ), 0.21 eV (62%) in rev-vdW-DF2, 0.19 eV (57%) in RPBE. An apparent activation energy of sticking is only a rough measure of the saddle's energy from the gas. RPBE has no dispersion term, so can put a state that dispersion binds, as it does a large adsorbed molecule, far too high. The methods' agreement is therefore also counted without it."], "members": [{"member": "Ge, at whichever two nearby dimer atoms give the lowest path (bare Ge and bare Ge)", "r²SCAN+rVV10": 0.4, "HSE06-D3(BJ)": 0.4, "rev-vdW-DF2": 0.44, "RPBE": 0.58}, {"member": "Si, at whichever two nearby dimer atoms give the lowest path (bare Si and bare Si)", "r²SCAN+rVV10": 0.19, "HSE06-D3(BJ)": 0.15, "rev-vdW-DF2": 0.21, "RPBE": 0.29}], "agreement": {"margin": 0.03, "all methods but RPBE": {"on_each_member's_sign": {"agree": 2, "disagree": 0}, "on_each_pair's_order": {"agree": 1, "disagree": 0}}, "all methods": {"on_each_member's_sign": {"agree": 2, "disagree": 0}, "on_each_pair's_order": {"agree": 1, "disagree": 0}}, "HSE06-D3(BJ) against r²SCAN+rVV10": {"on_each_member's_sign": {"agree": 2, "disagree": 0}, "on_each_pair's_order": {"agree": 1, "disagree": 0}, "mean_difference": -0.02, "mean_absolute_difference_as_percent_of_the_mean_size": 6.8, "mean_absolute_difference_in_changes_between_members_as_percent_of_their_mean_size": 19.0}, "rev-vdW-DF2 against r²SCAN+rVV10": {"on_each_member's_sign": {"agree": 2, "disagree": 0}, "on_each_pair's_order": {"agree": 1, "disagree": 0}, "mean_difference": 0.03, "mean_absolute_difference_as_percent_of_the_mean_size": 10.2, "mean_absolute_difference_in_changes_between_members_as_percent_of_their_mean_size": 9.5}, "RPBE against r²SCAN+rVV10": {"on_each_member's_sign": {"agree": 2, "disagree": 0}, "on_each_pair's_order": {"agree": 1, "disagree": 0}, "mean_difference": 0.14, "mean_absolute_difference_as_percent_of_the_mean_size": 47.5, "mean_absolute_difference_in_changes_between_members_as_percent_of_their_mean_size": 38.1}}}, {"quantity": "the largest rise on the whole way from the reactants to the products, any desorption included, in eV", "methods_and_checks": ["Plane-wave PAW DFT on slabs in the DFT code, with no zero-point terms. A learned potential proposed the structures, r²SCAN+rVV10 converged them, and any other method is a single point on those. This sort of step missed our check against measurements. Against 3 measured activation energies of hydrides' and HCl's sticking on Si(001) and Ge(001), with zero-point terms added and the lowest of our mechanisms for each, r²SCAN+rVV10 was off by 0.33 eV on average (98% of their mean size), and too low in each. On the same structures the error was 0.26 eV (77%) in HSE06-D3(BJ), 0.21 eV (62%) in rev-vdW-DF2, 0.19 eV (57%) in RPBE. An apparent activation energy of sticking is only a rough measure of the saddle's energy from the gas. RPBE has no dispersion term, so can put a state that dispersion binds, as it does a large adsorbed molecule, far too high. The methods' agreement is therefore also counted without it."], "members": [{"member": "Ge, at whichever two nearby dimer atoms give the lowest path (bare Ge and bare Ge)", "r²SCAN+rVV10": 0.4, "HSE06-D3(BJ)": 0.4, "rev-vdW-DF2": 0.44, "RPBE": 0.76}, {"member": "Si, at whichever two nearby dimer atoms give the lowest path (bare Si and bare Si)", "r²SCAN+rVV10": 0.19, "HSE06-D3(BJ)": 0.15, "rev-vdW-DF2": 0.21, "RPBE": 0.46}], "agreement": {"margin": 0.03, "all methods but RPBE": {"on_each_member's_sign": {"agree": 2, "disagree": 0}, "on_each_pair's_order": {"agree": 1, "disagree": 0}}, "all methods": {"on_each_member's_sign": {"agree": 2, "disagree": 0}, "on_each_pair's_order": {"agree": 1, "disagree": 0}}, "HSE06-D3(BJ) against r²SCAN+rVV10": {"on_each_member's_sign": {"agree": 2, "disagree": 0}, "on_each_pair's_order": {"agree": 1, "disagree": 0}, "mean_difference": -0.02, "mean_absolute_difference_as_percent_of_the_mean_size": 6.8, "mean_absolute_difference_in_changes_between_members_as_percent_of_their_mean_size": 19.0}, "rev-vdW-DF2 against r²SCAN+rVV10": {"on_each_member's_sign": {"agree": 2, "disagree": 0}, "on_each_pair's_order": {"agree": 1, "disagree": 0}, "mean_difference": 0.03, "mean_absolute_difference_as_percent_of_the_mean_size": 10.2, "mean_absolute_difference_in_changes_between_members_as_percent_of_their_mean_size": 9.5}, "RPBE against r²SCAN+rVV10": {"on_each_member's_sign": {"agree": 2, "disagree": 0}, "on_each_pair's_order": {"agree": 1, "disagree": 0}, "mean_difference": 0.315, "mean_absolute_difference_as_percent_of_the_mean_size": 106.8, "mean_absolute_difference_in_changes_between_members_as_percent_of_their_mean_size": 42.9}}}, {"quantity": "the saddle's energy from the gas, in eV", "methods_and_checks": ["Plane-wave PAW DFT on slabs in the DFT code, with no zero-point terms. A learned potential proposed the structures, r²SCAN+rVV10 converged them, and any other method is a single point on those. This sort of step missed our check against measurements. Against 3 measured activation energies of hydrides' and HCl's sticking on Si(001) and Ge(001), with zero-point terms added and the lowest of our mechanisms for each, r²SCAN+rVV10 was off by 0.33 eV on average (98% of their mean size), and too low in each. On the same structures the error was 0.26 eV (77%) in HSE06-D3(BJ), 0.21 eV (62%) in rev-vdW-DF2, 0.19 eV (57%) in RPBE. An apparent activation energy of sticking is only a rough measure of the saddle's energy from the gas. RPBE has no dispersion term, so can put a state that dispersion binds, as it does a large adsorbed molecule, far too high. The methods' agreement is therefore also counted without it."], "members": [{"member": "Ge, at whichever two nearby dimer atoms give the lowest path (bare Ge and bare Ge)", "r²SCAN+rVV10": 0.0, "HSE06-D3(BJ)": -0.15, "rev-vdW-DF2": 0.09, "RPBE": 0.76}, {"member": "Si, at whichever two nearby dimer atoms give the lowest path (bare Si and bare Si)", "r²SCAN+rVV10": -0.23, "HSE06-D3(BJ)": -0.43, "rev-vdW-DF2": -0.2, "RPBE": 0.46}], "agreement": {"margin": 0.03, "all methods but RPBE": {"on_each_member's_sign": {"agree": 1, "disagree": 1}, "on_each_pair's_order": {"agree": 1, "disagree": 0}}, "all methods": {"on_each_member's_sign": {"agree": 0, "disagree": 2}, "on_each_pair's_order": {"agree": 1, "disagree": 0}}, "HSE06-D3(BJ) against r²SCAN+rVV10": {"on_each_member's_sign": {"agree": 1, "disagree": 0, "too_close_to_tell": 1}, "on_each_pair's_order": {"agree": 1, "disagree": 0}, "mean_difference": -0.175, "mean_absolute_difference_as_percent_of_the_mean_size": 152.2, "mean_absolute_difference_in_changes_between_members_as_percent_of_their_mean_size": 21.7}, "rev-vdW-DF2 against r²SCAN+rVV10": {"on_each_member's_sign": {"agree": 1, "disagree": 0, "too_close_to_tell": 1}, "on_each_pair's_order": {"agree": 1, "disagree": 0}, "mean_difference": 0.06, "mean_absolute_difference_as_percent_of_the_mean_size": 52.2, "mean_absolute_difference_in_changes_between_members_as_percent_of_their_mean_size": 26.1}, "RPBE against r²SCAN+rVV10": {"on_each_member's_sign": {"agree": 0, "disagree": 1, "too_close_to_tell": 1}, "on_each_pair's_order": {"agree": 1, "disagree": 0}, "mean_difference": 0.725, "mean_absolute_difference_as_percent_of_the_mean_size": 630.4, "mean_absolute_difference_in_changes_between_members_as_percent_of_their_mean_size": 30.4}}}, {"quantity": "the adsorption energy, in eV", "methods_and_checks": ["Plane-wave PAW DFT on slabs in the DFT code, with no zero-point terms. A learned potential proposed the structures, r²SCAN+rVV10 converged them, and any other method is a single point on those. This sort of step missed our check against measurements. Against 3 measured activation energies of hydrides' and HCl's sticking on Si(001) and Ge(001), with zero-point terms added and the lowest of our mechanisms for each, r²SCAN+rVV10 was off by 0.33 eV on average (98% of their mean size), and too low in each. On the same structures the error was 0.26 eV (77%) in HSE06-D3(BJ), 0.21 eV (62%) in rev-vdW-DF2, 0.19 eV (57%) in RPBE. An apparent activation energy of sticking is only a rough measure of the saddle's energy from the gas. RPBE has no dispersion term, so can put a state that dispersion binds, as it does a large adsorbed molecule, far too high. The methods' agreement is therefore also counted without it."], "members": [{"member": "Ge, at whichever two nearby dimer atoms give the lowest path (bare Ge and bare Ge)", "r²SCAN+rVV10": -0.4, "HSE06-D3(BJ)": -0.55, "rev-vdW-DF2": -0.35, "RPBE": 0.18}, {"member": "Si, at whichever two nearby dimer atoms give the lowest path (bare Si and bare Si)", "r²SCAN+rVV10": -0.41, "HSE06-D3(BJ)": -0.58, "rev-vdW-DF2": -0.41, "RPBE": 0.17}], "agreement": {"margin": 0.03, "all methods but RPBE": {"on_each_member's_sign": {"agree": 2, "disagree": 0}, "on_each_pair's_order": {"agree": 0, "disagree": 0, "too_close_to_tell": 1}}, "all methods": {"on_each_member's_sign": {"agree": 0, "disagree": 2}, "on_each_pair's_order": {"agree": 0, "disagree": 0, "too_close_to_tell": 1}}, "HSE06-D3(BJ) against r²SCAN+rVV10": {"on_each_member's_sign": {"agree": 2, "disagree": 0}, "on_each_pair's_order": {"agree": 0, "disagree": 0, "too_close_to_tell": 1}, "mean_difference": -0.16, "mean_absolute_difference_as_percent_of_the_mean_size": 39.5, "mean_absolute_difference_in_changes_between_members_as_percent_of_their_mean_size": null}, "rev-vdW-DF2 against r²SCAN+rVV10": {"on_each_member's_sign": {"agree": 2, "disagree": 0}, "on_each_pair's_order": {"agree": 0, "disagree": 0, "too_close_to_tell": 1}, "mean_difference": 0.025, "mean_absolute_difference_as_percent_of_the_mean_size": 6.2, "mean_absolute_difference_in_changes_between_members_as_percent_of_their_mean_size": null}, "RPBE against r²SCAN+rVV10": {"on_each_member's_sign": {"agree": 0, "disagree": 2}, "on_each_pair's_order": {"agree": 0, "disagree": 0, "too_close_to_tell": 1}, "mean_difference": 0.58, "mean_absolute_difference_as_percent_of_the_mean_size": 143.2, "mean_absolute_difference_in_changes_between_members_as_percent_of_their_mean_size": null}}}, {"quantity": "the reaction energy, in eV", "methods_and_checks": ["Plane-wave PAW DFT on slabs in the DFT code, with no zero-point terms. A learned potential proposed the structures, r²SCAN+rVV10 converged them, and any other method is a single point on those. This sort of step missed our check against measurements. Against 3 measured activation energies of hydrides' and HCl's sticking on Si(001) and Ge(001), with zero-point terms added and the lowest of our mechanisms for each, r²SCAN+rVV10 was off by 0.33 eV on average (98% of their mean size), and too low in each. On the same structures the error was 0.26 eV (77%) in HSE06-D3(BJ), 0.21 eV (62%) in rev-vdW-DF2, 0.19 eV (57%) in RPBE. An apparent activation energy of sticking is only a rough measure of the saddle's energy from the gas. RPBE has no dispersion term, so can put a state that dispersion binds, as it does a large adsorbed molecule, far too high. The methods' agreement is therefore also counted without it."], "members": [{"member": "Ge, at whichever two nearby dimer atoms give the lowest path (bare Ge and bare Ge)", "r²SCAN+rVV10": -1.61, "HSE06-D3(BJ)": -1.84, "rev-vdW-DF2": -1.33, "RPBE": -0.58}, {"member": "Si, at whichever two nearby dimer atoms give the lowest path (bare Si and bare Si)", "r²SCAN+rVV10": -2.4, "HSE06-D3(BJ)": -2.64, "rev-vdW-DF2": -2.25, "RPBE": -1.41}], "agreement": {"margin": 0.03, "all methods but RPBE": {"on_each_member's_sign": {"agree": 2, "disagree": 0}, "on_each_pair's_order": {"agree": 1, "disagree": 0}}, "all methods": {"on_each_member's_sign": {"agree": 2, "disagree": 0}, "on_each_pair's_order": {"agree": 1, "disagree": 0}}, "HSE06-D3(BJ) against r²SCAN+rVV10": {"on_each_member's_sign": {"agree": 2, "disagree": 0}, "on_each_pair's_order": {"agree": 1, "disagree": 0}, "mean_difference": -0.235, "mean_absolute_difference_as_percent_of_the_mean_size": 11.7, "mean_absolute_difference_in_changes_between_members_as_percent_of_their_mean_size": 1.3}, "rev-vdW-DF2 against r²SCAN+rVV10": {"on_each_member's_sign": {"agree": 2, "disagree": 0}, "on_each_pair's_order": {"agree": 1, "disagree": 0}, "mean_difference": 0.215, "mean_absolute_difference_as_percent_of_the_mean_size": 10.7, "mean_absolute_difference_in_changes_between_members_as_percent_of_their_mean_size": 16.5}, "RPBE against r²SCAN+rVV10": {"on_each_member's_sign": {"agree": 2, "disagree": 0}, "on_each_pair's_order": {"agree": 1, "disagree": 0}, "mean_difference": 1.01, "mean_absolute_difference_as_percent_of_the_mean_size": 50.4, "mean_absolute_difference_in_changes_between_members_as_percent_of_their_mean_size": 5.1}}}]}